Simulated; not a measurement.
{"material": "amorphous SiO₂/largely crystalline HfO₂ with an oxide layer of 50% Mg and 50% Sc, at 10.9×10¹⁴ cations/cm²", "family": "thinner and thicker dipole layers between amorphous silica and largely crystalline hafnia", "design": {"dopant": "Sc", "codopant": "Mg", "share": 50, "cations": 12}, "added_cations_1e14_per_cm2": {"Mg": 5.44, "Sc": 5.44}, "method": "Learned potentials made this structure. NEP89 quenched the two films, and PET-MAD relaxed them, and then, with every mass set to 25 u, melted the middle of the stack at 5000 K, held it at 3200 K for 4.5 ps, cooled it to 1400 K in 9 ps and then to 100 K, and relaxed it. r²SCAN at 500 eV (PAW, Γ point, dipole correction) then relaxed it for up to 12 steps, towards 0.12 eV/Å. Atoms tagged 0 stayed where the potentials put them, and those tagged 2 moved as one body. The undoped stacks' and crystalline oxides' values were calculated beforehand in the DFT code, with the same PAW files. A threshold shift is the vacuum step of a blank, which is the same stack with a layer of HfO₂, less this stack's. The blank's layer has as many cations as this one. What HSE06 adds to the blank is taken from a blank with eight. No cell was tested for whether bonds still join the silica to the hafnia.", "check_against_measurements": "At this dose the method failed its check. With La, Al and Y, mean shifts from the blank were 0.37 V off, where predicting no shift gives 0.29, though the three came out in the measured order. From the stack with no layer, which wasn't the check's zero, they were 0.20 V off. The measured values were interpolated or scaled from other doses, and the other elements and quantities are unchecked at this one. Measured with Mg alone, in other stacks: −0.2 V (Ritzenthaler et al., ICICDT 2015) and −0.5 V (Sato et al., VLSI Symposium 2008), both at unknown doses. Measured with Sc alone, in other stacks: −0.05 V for a whole film of its oxide, with fixed charge taken out (Adachi et al., ECS Transactions 11(4), 157, 2007).", "limits": "There is no silicon channel, gate metal or fixed charge, and the layer was put at the interface by hand. The potentials have no explicit long-range electrostatics. PET-MAD's energies favour large dipoles more than r²SCAN's do, so it probably exaggerates differences between layers. The slab's free faces can set its gap. The melt's height is fixed by an assumed volume for each oxide, which the added thickness mostly repeats.", "note": "This is one small glass. Its step scatters from glass to glass by 0.6 to 1.2 V, depending on the layer, so only the mean of many is a prediction. A state's shares are as the DFT code divides it among the atoms, and another division would give other shares.", "zero_of_the_shifts": "The blank only adds HfO₂ to HfO₂, which should shift nothing, yet its vacuum step lies 0.41 ± 0.05 V from that of the stack with no layer, for an unknown cause. So the zero of these shifts is unsure by about that much, and those from the blank were mostly more negative than the measured ones.", "threshold_shift_of_all_cells_V": {"mean": -0.558, "standard_error": 0.078, "cells": 127, "mean_from_the_stack_with_no_layer": -0.146}, "r2SCAN": {"vacuum_step_hafnia_less_silica_eV": -1.554, "slab_gap_eV": 4.115, "highest_filled_state_shares": {"Si": 0.04, "O": 0.94, "Hf": 0.0, "Mg": 0.02, "Sc": 0.0}, "lowest_empty_state_shares": {"Si": 0.02, "O": 0.21, "Hf": 0.01, "Mg": 0.02, "Sc": 0.75}, "threshold_shift_V": -0.199, "largest_force_left_eV_per_angstrom": 0.095, "dopants": {"Mg": {"effective_coordination_number": 3.93, "oxygen_bond_angstrom": 2.013, "share_of_its_oxygens_on_Si": 0.78, "share_of_its_oxygens_on_Hf": 0.35}, "Sc": {"effective_coordination_number": 5.22, "oxygen_bond_angstrom": 2.096, "share_of_its_oxygens_on_Si": 0.53, "share_of_its_oxygens_on_Hf": 0.5}}, "Si_O_Si_bridges": 36, "oxygens_on_one_Si": 25, "O_O_bonds": 0}, "structure_from_the_learned_potentials": {"cell_angstrom": [10.5, 10.5, 29.0], "elements": "Si O O O O O O O O O Si O Si O O Si Si Si O O O O Si O O O O O Si O O Si O O O Si Si O O O O O O O O Si O Si O O Si Si Si O Si Si Si Si O O Si O O Si O O O Si O O Si O O O Hf Hf Hf O O Hf Hf O O O O Hf O O O Hf O O Hf O O O Hf O O Hf Hf Hf O Hf O O O O Hf O Hf O O O Hf Hf O O O O Hf O Hf O Hf O O O O Hf O O O O O O O Hf O O O O Hf Hf Mg Sc O Mg O O Sc O O O O Mg O Mg O O Sc O O Sc O Sc O Mg Sc Mg O", "tags": "101111111000101100001001001001001111110001001000101111111000110011000111211211111111222211121212121221211221222221112122212122121222112111211222111111111111111111111111111", "positions_angstrom": [[6.871, 5.038, 14.428], [1.604, 3.578, 8.493], [9.316, 10.353, 12.191], [0.89, 2.151, 10.594], [2.41, 1.644, 13.26], [9.011, 1.742, 9.443], [9.378, 2.486, 11.996], [3.685, 6.471, 10.379], [5.16, 0.288, 10.502], [5.848, 6.997, 8.855], [1.526, 3.075, 6.959], [8.261, 9.441, 5.228], [9.788, 2.791, 10.437], [1.726, 1.472, 6.894], [4.287, 10.056, 12.737], [8.42, 9.29, 11.355], [8.939, 3.014, 5.874], [4.393, 4.19, 6.901], [9.164, 0.213, 7.351], [5.529, 4.785, 5.843], [2.901, 3.933, 10.792], [5.599, 0.946, 6.057], [9.341, 0.075, 5.734], [1.681, 9.831, 13.542], [7.541, 5.536, 7.413], [2.897, 3.779, 6.296], [1.338, 0.714, 18.317], [0.413, 10.182, 5.472], [8.28, 0.438, 8.672], [6.831, 9.278, 11.87], [4.138, 5.215, 8.134], [7.196, 8.347, 5.86], [9.066, 7.827, 11.711], [8.355, 9.709, 9.756], [2.98, 5.706, 12.751], [3.083, 0.191, 13.625], [2.018, 8.475, 8.909], [9.811, 4.336, 10.124], [1.435, 9.415, 7.712], [3.192, 10.084, 5.824], [8.231, 4.339, 5.171], [3.926, 0.246, 15.093], [5.116, 2.912, 7.597], [6.744, 0.899, 8.387], [8.142, 6.568, 9.724], [7.1, 5.345, 5.853], [7.702, 2.66, 6.898], [7.386, 6.855, 8.356], [2.772, 9.557, 9.943], [7.171, 6.848, 5.173], [2.212, 2.842, 9.836], [4.249, 6.626, 8.877], [2.991, 0.468, 16.497], [5.341, 4.581, 14.556], [3.905, 0.143, 9.487], [5.69, 10.474, 11.999], [9.534, 1.044, 15.751], [1.708, 10.411, 6.455], [7.702, 8.119, 7.39], [9.097, 1.572, 5.083], [3.777, 5.194, 11.406], [0.348, 5.614, 13.346], [4.488, 10.1, 8.053], [6.295, 1.896, 7.195], [0.907, 7.548, 9.539], [2.23, 4.391, 14.874], [5.653, 8.899, 5.878], [4.717, 10.113, 6.444], [10.487, 3.394, 6.385], [3.197, 1.616, 9.448], [1.857, 5.719, 13.92], [3.267, 7.676, 8.172], [4.801, 5.932, 23.917], [2.215, 9.504, 16.429], [7.847, 7.841, 16.392], [6.24, 9.435, 22.39], [0.076, 5.921, 18.656], [1.271, 5.996, 20.285], [5.33, 4.898, 11.531], [7.957, 0.775, 19.827], [2.728, 7.7, 19.805], [1.281, 4.28, 18.327], [6.537, 2.485, 20.229], [3.756, 5.894, 19.85], [2.36, 5.934, 23.866], [0.99, 2.434, 22.385], [10.052, 9.433, 23.917], [5.125, 0.684, 22.099], [3.842, 2.29, 19.839], [5.371, 2.421, 18.44], [9.116, 6.019, 20.073], [10.374, 7.684, 22.102], [5.458, 9.369, 18.472], [5.126, 7.682, 22.104], [9.04, 2.563, 19.97], [10.376, 4.184, 22.101], [10.484, 9.632, 18.405], [2.36, 2.434, 23.858], [6.534, 0.694, 18.354], [8.906, 4.182, 23.494], [6.243, 2.433, 22.395], [7.892, 4.257, 19.784], [10.052, 5.933, 23.917], [2.682, 4.095, 19.754], [1.266, 9.334, 20.124], [5.126, 4.182, 22.103], [2.401, 0.681, 21.903], [6.674, 4.055, 18.121], [0.991, 5.934, 22.391], [2.36, 9.437, 23.864], [3.654, 4.181, 23.491], [7.611, 2.436, 23.873], [7.654, 4.179, 21.91], [4.126, 7.831, 18.184], [4.02, 3.98, 15.93], [7.943, 7.66, 19.846], [7.653, 0.689, 21.91], [9.231, 4.474, 18.108], [7.652, 7.683, 21.909], [4.801, 9.432, 23.914], [3.654, 0.682, 23.489], [9.306, 7.698, 17.912], [6.24, 5.932, 22.393], [1.486, 7.409, 18.094], [3.655, 7.682, 23.492], [7.61, 9.437, 23.864], [6.541, 9.353, 20.204], [2.404, 4.185, 21.905], [9.31, 0.729, 18.354], [8.905, 7.683, 23.493], [10.054, 2.432, 23.914], [10.374, 0.683, 22.099], [10.268, 1.461, 14.292], [4.018, 0.433, 17.803], [4.801, 2.431, 23.917], [1.329, 2.449, 20.265], [6.698, 7.55, 18.229], [2.655, 0.644, 19.816], [7.611, 5.934, 23.866], [4.041, 3.999, 18.071], [6.528, 5.896, 20.217], [2.403, 7.683, 21.908], [0.99, 9.434, 22.389], [8.906, 0.683, 23.494], [10.079, 6.264, 9.995], [0.028, 2.492, 18.547], [7.318, 6.007, 15.735], [8.197, 3.751, 16.6], [3.863, 9.492, 19.964], [2.485, 1.996, 16.238], [2.895, 7.473, 16.576], [5.342, 2.414, 16.367], [9.068, 9.376, 19.912], [9.278, 7.949, 14.934], [4.15, 5.913, 16.523], [6.032, 0.631, 15.657], [7.82, 3.707, 14.621], [0.712, 8.896, 15.007], [9.857, 2.449, 16.527], [10.125, 10.11, 16.261], [5.177, 5.888, 18.416], [1.86, 7.072, 14.885], [6.402, 9.266, 16.411], [0.496, 0.884, 12.452], [6.4, 1.149, 12.873], [8.106, 1.976, 13.438], [7.968, 1.002, 15.309], [6.847, 5.989, 11.197], [9.255, 6.763, 13.352], [1.371, 2.617, 14.785], [7.431, 5.856, 13.119]]}, "structure_after_r2SCAN": {"cell_angstrom": [10.5, 10.5, 29.0], "elements": "Si O O O O O O O O O Si O Si O O Si Si Si O O O O Si O O O O O Si O O Si O O O Si Si O O O O O O O O Si O Si O O Si Si Si O Si Si Si Si O O Si O O Si O O O Si O O Si O O O Hf Hf Hf O O Hf Hf O O O O Hf O O O Hf O O Hf O O O Hf O O Hf Hf Hf O Hf O O O O Hf O Hf O O O Hf Hf O O O O Hf O Hf O Hf O O O O Hf O O O O O O O Hf O O O O Hf Hf Mg Sc O Mg O O Sc O O O O Mg O Mg O O Sc O O Sc O Sc O Mg Sc Mg O", "tags": "101111111000101100001001001001001111110001001000101111111000110011000111211211111111222211121212121221211221222221112122212122121222112111211222111111111111111111111111111", "positions_angstrom": [[7.062, 4.737, 14.205], [1.604, 3.578, 8.493], [9.194, 10.3, 12.162], [0.906, 2.077, 10.515], [2.526, 1.276, 13.002], [9.005, 1.735, 9.428], [9.437, 2.392, 11.951], [3.724, 6.438, 10.374], [5.17, 0.202, 10.531], [5.848, 6.997, 8.855], [1.526, 3.075, 6.959], [8.261, 9.441, 5.228], [9.817, 2.754, 10.421], [1.726, 1.472, 6.894], [4.308, 9.576, 12.617], [8.447, 9.156, 11.276], [8.939, 3.014, 5.874], [4.393, 4.19, 6.901], [9.164, 0.213, 7.351], [5.529, 4.785, 5.843], [2.861, 3.898, 10.778], [5.599, 0.946, 6.057], [9.341, 0.075, 5.734], [1.685, 9.513, 13.328], [7.541, 5.536, 7.413], [2.897, 3.779, 6.296], [1.878, 0.451, 17.836], [0.413, 10.182, 5.472], [8.28, 0.438, 8.672], [6.858, 9.015, 11.735], [4.138, 5.215, 8.134], [7.196, 8.347, 5.86], [9.25, 7.765, 11.587], [8.386, 9.677, 9.712], [3.232, 5.602, 12.715], [3.122, -0.192, 13.465], [2.038, 8.476, 8.892], [9.798, 4.312, 10.145], [1.435, 9.415, 7.712], [3.192, 10.084, 5.824], [8.231, 4.339, 5.171], [3.912, -0.118, 14.932], [5.116, 2.912, 7.597], [6.744, 0.899, 8.387], [8.178, 6.528, 9.686], [7.1, 5.345, 5.853], [7.702, 2.66, 6.898], [7.386, 6.855, 8.356], [2.752, 9.571, 9.944], [7.171, 6.848, 5.173], [2.226, 2.802, 9.805], [4.262, 6.622, 8.872], [3.031, 0.219, 16.435], [5.532, 4.272, 14.297], [3.923, 0.126, 9.49], [5.684, 10.15, 11.963], [9.704, 0.736, 15.501], [1.708, 10.411, 6.455], [7.702, 8.119, 7.39], [9.097, 1.572, 5.083], [3.864, 5.095, 11.302], [0.553, 5.385, 13.1], [4.488, 10.1, 8.053], [6.295, 1.896, 7.195], [0.946, 7.525, 9.506], [2.386, 4.121, 14.651], [5.653, 8.899, 5.878], [4.717, 10.113, 6.444], [10.487, 3.394, 6.385], [3.254, 1.611, 9.435], [2.02, 5.48, 13.767], [3.298, 7.692, 8.174], [5.216, 5.629, 23.6], [2.289, 9.178, 16.278], [8.089, 7.579, 16.098], [6.654, 9.132, 22.074], [0.436, 5.633, 18.366], [1.667, 5.681, 19.986], [5.387, 4.672, 11.265], [8.378, 0.466, 19.528], [3.128, 7.401, 19.505], [1.655, 3.997, 18.028], [6.933, 2.189, 19.92], [4.144, 5.603, 19.527], [2.774, 5.631, 23.549], [1.404, 2.131, 22.068], [10.466, 9.131, 23.6], [5.54, 0.382, 21.782], [4.249, 1.99, 19.548], [5.752, 2.109, 18.115], [9.503, 5.723, 19.789], [10.788, 7.381, 21.786], [5.821, 9.103, 18.161], [5.541, 7.38, 21.787], [9.42, 2.312, 19.663], [10.79, 3.882, 21.784], [10.913, 9.255, 18.066], [2.774, 2.131, 23.542], [6.959, 0.395, 18.057], [9.32, 3.879, 23.177], [6.657, 2.131, 22.079], [8.251, 3.97, 19.466], [10.466, 5.63, 23.6], [3.063, 3.799, 19.442], [1.678, 9.101, 19.78], [5.54, 3.88, 21.786], [2.815, 0.378, 21.587], [7.031, 3.739, 17.793], [1.405, 5.632, 22.074], [2.774, 9.134, 23.547], [4.068, 3.878, 23.174], [8.025, 2.133, 23.556], [8.068, 3.876, 21.593], [4.477, 7.559, 17.87], [4.221, 3.634, 15.676], [8.317, 7.358, 19.529], [8.067, 0.386, 21.593], [9.588, 4.212, 17.791], [8.067, 7.38, 21.592], [5.215, 9.13, 23.598], [4.068, 0.379, 23.172], [9.663, 7.384, 17.567], [6.654, 5.629, 22.076], [1.84, 7.12, 17.859], [4.069, 7.379, 23.176], [8.024, 9.134, 23.547], [6.943, 9.062, 19.896], [2.818, 3.882, 21.588], [9.897, 0.426, 18.247], [9.319, 7.38, 23.176], [10.468, 2.129, 23.597], [10.788, 0.38, 21.782], [10.478, 1.197, 14.093], [4.337, 0.115, 17.527], [5.215, 2.128, 23.601], [1.723, 2.109, 19.928], [7.039, 7.28, 17.929], [3.081, 0.349, 19.505], [8.025, 5.632, 23.549], [4.406, 3.699, 17.795], [6.906, 5.594, 19.896], [2.817, 7.38, 21.592], [1.405, 9.131, 22.072], [9.32, 0.38, 23.177], [10.12, 6.244, 9.913], [0.383, 2.254, 18.25], [7.494, 5.76, 15.475], [8.486, 3.466, 16.334], [4.271, 9.19, 19.701], [2.763, 1.811, 15.968], [3.197, 7.232, 16.296], [5.58, 2.09, 16.064], [9.475, 9.009, 19.582], [9.48, 7.641, 14.638], [4.351, 5.601, 16.258], [6.113, 0.322, 15.169], [8.016, 3.422, 14.41], [0.842, 8.535, 14.812], [10.008, 2.102, 16.332], [10.255, 9.799, 16.023], [5.51, 5.606, 18.056], [1.978, 6.792, 14.762], [6.623, 8.976, 16.085], [0.598, 0.615, 12.267], [6.341, 0.73, 13.004], [8.193, 1.604, 13.24], [8.149, 0.678, 15.068], [6.965, 5.638, 11.009], [9.421, 6.474, 13.08], [1.593, 2.342, 14.517], [7.599, 5.55, 12.876]]}, "run_times": ["melt and quench of 2 cells with the learned potential PET-MAD, 64 runs (171 atoms): 2,186 to 6,576 s each on 4 vCPUs (AMD EPYC, Intel Xeon).", "r²SCAN relaxation, 127 runs (171 atoms): 106 to 808 s each on 16 vCPUs (AMD EPYC, Intel Xeon).", "HSE06 single point, 4 runs (171 atoms): 643 to 748 s each on 16 vCPUs (AMD EPYC)."]}